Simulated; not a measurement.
{"material": "amorphous Zr₃₆La₂₆Si₂₆Ti₁₂ oxide", "nominal_atomic_percent": {"La": 9.06, "O": 65.16, "Si": 9.06, "Ti": 4.18, "Zr": 12.54}, "how_its_cells_were_made": "The learned potential PET-MAD-S 1.6 cooled 6 melts of about 100 atoms (starting temperature 3900 to 4400 K) at 87 to 97 K/ps, with its pressure corrected to DFT's, to 45% of their starting temperature, and then to 300 K in a few ps. VASP, in r²SCAN+rVV10 without spin, then relaxed each glass's atoms and volume at 0 K. Springs kept the hot anions from pairing. So fast a quench leaves more disorder than a real glass has, and the composition may really crystallise or unmix.", "cells": 6, "density": {"method": "The volume that VASP's r²SCAN+rVV10 gave after the learned potential's quench.", "known_error": "It was 4% from the measured density (root mean square) in 45 oxide glasses and dense films.", "g_per_cm3": 4.81}, "thermal_conductivity": {"method": "Calculated by the harmonic theory of Allen and Feldman, in r²SCAN+rVV10 without spin, by our plane-wave PAW DFT code. That relaxed each cell's atoms again at its volume, to 0.003 eV/Å, and found its force constants by perturbation theory, at 500 eV and Γ. They were interpolated to 4×4×4 wavevectors, with the long-ranged forces of the Born charges. A mode's diffusivity sums its couplings to the others by the heat flux, and we gave that sum's delta function a Gaussian's standard deviation of 1.1 to 1.2 meV, which is four spacings of the lower half of the modes. The modes have Bose–Einstein statistics, and the structure is frozen at every temperature. Anharmonicity, the long free paths of sound waves, any electrons' heat and a film's interfaces are left out.", "known_error": "It usually reads low, and it failed its check on films. For about 55 bulk oxide glasses at room temperature, it gave a median 0.8 of the measured value, and 0.65 to 1.1 for eight in ten. About a quarter of those were measured as diffusivities, which we multiplied by our own heat capacities. For 19 oxide and nitride films the median was 0.8 too, but that range was 0.5 to 1.6, and it predicted the changes between one laboratory's films no better than assuming none. In–Zn and In–Ga–Zn oxides read 0.45 to 0.75, and no oxide of Hf or Zr could be checked. Other temperatures are nearly unchecked, and the cold values can be much lower still, as Si₃N₄'s was at 100 K.", "numerical_tests": "In tests on three to fourteen oxide cells each, other k-points, a higher cutoff or HSE06 moved the value at 300 K by under 2%. Twice the atoms moved Al₂O₃'s by 2%, and SiO₂'s by −1 ± 8%. VASP's force constants, with our own sum, agreed within 3% in two cells.", "cautions": ["Some of these results are doubtful; see the notes after them."], "at_300_k_w_per_m_k": 0.775, "its_standard_error_over_the_cells": 0.01, "by_cell_at_300_k_w_per_m_k": {"1": 0.798, "2": 0.806, "3": 0.711, "4": 0.77, "5": 0.781, "6": 0.781}, "thermal_diffusivity_at_300_k_mm2_per_s": 0.347, "by_temperature_w_per_m_k": {"100 K": 0.396, "150 K": 0.543, "200 K": 0.648, "250 K": 0.722, "300 K": 0.775, "400 K": 0.842, "500 K": 0.88, "600 K": 0.903}, "notes_on_the_results": {"cautions": ["In cells 1 and 6, some interpolated modes away from Γ are imaginary, and are left out."]}}, "minimum_thermal_conductivity": {"method": "Cahill and Pohl's formula, for comparison, with the speeds of sound from Voigt's averages of VASP's r²SCAN+rVV10 elastic constants. For those a learned potential proposed how the ions follow a strain.", "known_error": "For about 75 oxides and nitrides, the value at 300 K was a median 1.0 times the measured one, and 0.7 to 1.6 for eight in ten. Such cells' Young's moduli average about a fifth under the measured ones, so the speeds are probably a tenth low.", "longitudinal_and_transverse_speeds_km_per_s": [5.38, 2.79], "at_300_k_w_per_m_k": 0.95, "at_high_temperature_w_per_m_k": 1.1}, "thermodynamics": {"method": "Our harmonic sums over the same r²SCAN+rVV10 modes of our DFT code, at constant volume.", "known_error": "They weren't checked against measurements. They leave out anharmonicity, expansion, the glass transition and the configurational entropy.", "heat_capacity_j_per_g_k": {"100 K": 0.191, "150 K": 0.289, "200 K": 0.364, "250 K": 0.421, "300 K": 0.464, "400 K": 0.522, "500 K": 0.557, "600 K": 0.579}, "vibrational_entropy_at_300_k_j_per_k_and_mole_of_atoms": 19.0, "zero_point_energy_mev_per_atom": 74.7}, "vibrations": {"method": "Our sums over the same harmonic r²SCAN+rVV10 modes and Allen–Feldman diffusivities of our DFT code, with the cells pooled. A participation ratio is 1 where all atoms share a mode's energy equally.", "known_error": "They weren't checked against measurements. In four cells of various glasses, VASP's wavenumbers agreed within about 5 cm⁻¹ (root mean square). So small a cell describes the lowest band poorly, and overstates a localised mode's participation ratio.", "columns": ["per cent of the modes", "their mean diffusivity in mm²/s", "per cent of the conductivity at 300 K", "their mean participation ratio at Γ", "per cent of the infrared intensity at Γ, by the Born charges of every cell"], "by_wavenumber_per_cm": {"0 to 100": [8.5, 0.603, 20.2, 0.19, 1.2], "100 to 200": [17.6, 0.411, 27.5, 0.36, 6.2], "200 to 300": [16.9, 0.318, 19.1, 0.42, 12.2], "300 to 400": [14.0, 0.277, 12.3, 0.38, 15.0], "400 to 500": [12.7, 0.27, 9.4, 0.34, 19.5], "500 to 600": [9.9, 0.285, 6.5, 0.32, 12.5], "600 to 700": [5.5, 0.282, 2.9, 0.23, 7.2], "700 to 800": [3.7, 0.136, 0.8, 0.12, 4.4], "800 to 900": [4.0, 0.085, 0.4, 0.09, 7.4], "900 to 1000": [5.3, 0.146, 0.7, 0.11, 10.1], "1000 to 1100": [1.9, 0.166, 0.2, 0.08, 4.0], "1100 to 1200": [0.1, 0.034, 0.0, 0.03, 0.3]}}, "dielectric_response": {"method": "Perturbation theory in r²SCAN+rVV10 by our DFT code, on a shifted 2×2×2 mesh, with the ions' part from the harmonic modes at Γ. One soft mode can dominate that part in a cell, so these are medians over every cell.", "known_error": "These weren't themselves checked against measurements. In 356 oxide cells both constants were a median 2% above those of a method in VASP, whose static constant erred by about 25% against measured oxides. That one was 1.6 to 1.8 times too high for five of nine films with much La or Zr, and only 0.4 to 0.6 of the four highest measured constants, those of Nb₂O₅, SrTa₂O₆, LaLuO₃ and a bismuth borate.", "electronic_dielectric_constant": 3.94, "static_dielectric_constant": 18.3, "mean_born_charges_e": {"La": 4.23, "O": -2.31, "Si": 3.41, "Ti": 4.43, "Zr": 4.99}}, "run_times": ["r²SCAN+rVV10 relaxation, perturbation theory with a field and Allen–Feldman sums in our DFT code, 6 runs (98 to 103 atoms): 501 to 623 s each on 16 vCPUs (AMD EPYC)."]}